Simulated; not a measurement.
{"step": "CH3CH2CH2CH* → CH3CH2CH2C* + H*", "face": "CoSi₂(110)", "about": "Part of a network of reactions for the thermal atomic layer deposition of CoSi2 on itself. The slab was cut from the crystal at rev-vdW-DF2's lattice (a = 5.349 Å), and is 7.6 Å thick, with its lowest 60% of atoms held and Co and Si outermost. In rev-vdW-DF2 its surface energy is 16% above that of the lowest face that was tried, (111), at chemical potentials midway between those of the film's equilibria with its two neighbouring solids. In rev-vdW-DF2's tests of this slab with Cl, CO and an adatom, a finer k-mesh than the energies' moved an energy of adsorption by up to 0.03 eV (1.8%), a wider cell (where the site was the same) by 0.02 eV (1.3%), and more held layers by 0.03 eV (1.8%), where the percentages are of those energies' mean size.", "method": "Plane-wave PAW DFT in our DFT code. rev-vdW-DF2 made the structures and vibrations, from starts that learned potentials proposed, and r²SCAN+rVV10, optB88-vdW and RPBE are single points on those structures. optB88-vdW is close kin to rev-vdW-DF2, so their agreement shows little, and RPBE has no dispersion, so it binds large fragments too weakly. A star marks what is adsorbed. Each fragment is alone in its cell on a clean face, where a film that grows is crowded and rough. Energies are electronic, with no zero-point energy unless they say so. The slab is Co30Si60, with its lowest 54 atoms held, in a cell of 1.21 nm² by 25 Å, with a dipole correction. Its k-mesh is 2×2 shifted for structures and 3×3 shifted for energies, which are extrapolated from a Gaussian smearing of 0.2 eV. Each energy had a search for lower electronic states. rev-vdW-DF2's also tested for a magnet, and the other methods have spin only where it found one. Wavenumbers are with the slab held still, so by the reduced mass the stretch of a bond to one of its atoms is too low, by up to about half where that atom is much the lighter. Reactants and products are each at their lowest found, and apart, from runs that aren't among those timed here. Atoms count as bonded within 1.22 times the sum of their covalent radii plus 0.1 Å, and hollows of different stacking aren't told apart.", "search": "The learned potential PET-MAD began 18 scans and 40 guesses with the bonds half made, and refined the lowest, which it also tried at 24 other places. Another learned potential climbed from 32 copies of the lowest tops. DFT tried 4 of the lowest paths, and a lower one may exist. Moves between sites and conformers are taken to be faster than the step. One calculator jumped between all these structures, which is the likely cause of any warning on its trajectory's energy.", "known_errors": ["Against 15 barriers of small molecules on Ru, Rh, Ir and NiAl, derived from measurements (three are those of functionals that match molecular beams, one of them RPBE), the mean absolute error was 0.41 eV (46% of the mean size) in rev-vdW-DF2, 0.50 (55%) in r²SCAN+rVV10, 0.35 (39%) in optB88-vdW and 0.16 (18%) in RPBE. On average rev-vdW-DF2 put the 7 from the gas 0.56 eV (77%) too low, the 5 splittings on the surface 0.29 eV (31%) too low and the 3 recombinations 0.28 eV (22%) too high. In rev-vdW-DF2, 29 differences between them of over 0.2 eV (0.87 on average) were 58% off, and 86% had the right sign. So rev-vdW-DF2 missed our pass mark (0.2 eV and 25%, with differences under 50% off and 85% right in sign). RPBE met it. Trends between faces are barely tested. No measured case had a halogen, a precursor or a large ligand, or was on Mo or a silicide.", "A random 162 steps were searched again on PET-MAD alone, about three times as hard and from another seed. In rev-vdW-DF2 its top was over 0.1 eV lower (about 14% of a typical barrier) in 24, and that much higher in 11. Only 10 of the lower ones were converged saddles that lead to the products, and those were at most 0.5 eV lower.", "As a test of the program alone, VASP made r²SCAN+rVV10 single points on the same structures for 1099 steps of smaller fragments without spin. Its barriers differed from our DFT code's by a mean 0.004 eV (0.6% of their mean size), and by at most 0.03."], "outcome": "The top is a saddle that was converged on DFT's forces, with a negative curvature along its mode. DFT relaxations from its two sides gave the structures before and after it. Those could stop at 0.05 eV/Å, so either may be a shelf and no true minimum.", "top_above_the_reactants_eV": {"rev-vdW-DF2": 1.38, "r²SCAN+rVV10": 1.43, "optB88-vdW": 1.43, "RPBE": 1.38, "range": "0.05 eV, 4% of their mean size (0.05 eV without RPBE)"}, "reaction_energy_eV": {"rev-vdW-DF2": 0.42, "r²SCAN+rVV10": 0.23, "optB88-vdW": 0.5, "RPBE": 0.29, "range": "0.27 eV, 75% of their mean size (0.27 eV without RPBE)", "signs": "agree"}, "rates": {"about": "By transition-state theory, at kT/h over the highest in free energy of the top and the two sides, with no tunnelling, diffusion or count of equivalent paths. Where two fragments meet, a constant is per site, and is to be multiplied by both coverages. The adsorbate's atoms vibrate harmonically on a rigid slab, with imaginary modes and those under 50 cm⁻¹ raised to that, which understates the entropy of what is loosely bound.", "°C": [200, 300, 400], "forward": {"rev-vdW-DF2_zero_point_change_to_the_top_eV": -0.19, "rev-vdW-DF2_prefactor_over_the_top_at_300_°C_per_s": "1.2e+13", "log10_rate_constant_per_s": {"rev-vdW-DF2": [0.3, 2.6, 4.2], "r²SCAN+rVV10": [-0.2, 2.2, 3.9], "optB88-vdW": [-0.2, 2.2, 3.9], "RPBE": [0.3, 2.6, 4.2], "range": [0.5, 0.4, 0.3], "range_without_RPBE": [0.5, 0.4, 0.3]}}, "backward": {"rev-vdW-DF2_zero_point_change_to_the_top_eV": -0.09, "rev-vdW-DF2_prefactor_over_the_top_at_300_°C_per_s": "6.8e+12", "log10_rate_constant_per_s": {"rev-vdW-DF2": [3.5, 5.1, 6.3], "r²SCAN+rVV10": [1.0, 3.1, 4.6], "optB88-vdW": [3.7, 5.4, 6.5], "RPBE": [2.1, 4.0, 5.4], "range": [2.7, 2.3, 1.9], "range_without_RPBE": [2.7, 2.3, 1.9]}}}, "in_rev-vdW-DF2": {"apart": {"CH3CH2CH2CH*": "C to 2 Si", "CH3CH2CH2C*": "C to 2 Co and 2 Si", "H*": "H to 1 Co and 1 Si"}, "along_the_path": {"before": {"eV_against_the_top_on_the_structures_mesh": -1.28, "parting_C1–H2_Å": 1.11, "bonded": "C to 2 Si"}, "top": {"eV_against_the_top_on_the_structures_mesh": 0.0, "parting_C1–H2_Å": 1.68, "bonded": "C to 2 Si; H to 1 Co and 1 Si"}, "after": {"eV_against_the_top_on_the_structures_mesh": -0.26, "parting_C1–H2_Å": 2.36, "bonded": "C to 2 Si; H to 1 Co and 1 Si"}}, "at_the_top": {"bonds_to_the_slab_Å": {"C1–Si(s)": [1.85, 1.87], "H2–Co(s)": [1.75], "H2–Si(s)": [1.88]}, "own_bonds_Å": {"C1–C3": 1.5, "C3–C6": 1.54, "C6–C9": 1.52}, "bader_charge_e": -1.41, "bader_charges_e": {"C1": -1.42, "C3": 0.07, "C6": 0.06, "C9": 0.02}, "work_function_eV": {"clean": 5.09, "with_it": 4.6}, "d_band_centre_of_the_bonded_atoms_when_clean_eV": -1.17, "largest_move_of_a_slab_atom_Å": 0.13, "wavenumbers_cm-1": "931i 45 69 102 150 183 262 321 373 488 596 745 758 837 853 988 1009 1046 1060 1119 1197 1240 1284 1321 1345 1398 1404 1423 1432 2786 2892 2919 2936 2950 2968 3011", "structure_Å": "C1 0.00 0.00 1.25; H2 1.33 -0.91 0.80; C3 0.08 0.02 2.75; H4 1.06 0.43 3.05; H5 -0.68 0.73 3.12; C6 -0.13 -1.35 3.42; H7 0.08 -1.22 4.50; H8 0.63 -2.05 3.03; C9 -1.52 -1.93 3.25; H10 -1.64 -2.87 3.80; H11 -1.74 -2.16 2.18; H12 -2.31 -1.23 3.58; Si(s) -1.37 -0.33 0.02; Si(s) 1.08 0.74 -0.06; Co(s) 2.89 -0.80 0.02"}}, "run_times": ["a search for a fragment's poses with the learned potential PET-MAD (102 atoms): 854 s on 16 vCPUs (Intel Xeon).", "a search for a step's saddles with the learned potential PET-MAD (102 atoms): 1,420 s on 16 vCPUs (AMD EPYC).", "rev-vdW-DF2 search for a saddle and its ends in our DFT code, with the learned potential PET-MAD choosing the steps, 2 runs (102 atoms): 750 to 1,767 s each on 16 vCPUs (AMD EPYC, Intel Xeon).", "rev-vdW-DF2 relaxation of a slab in our DFT code (90 atoms): 25 s on 16 vCPUs (AMD EPYC).", "rev-vdW-DF2 single point on a slab in our DFT code, with a search for lower electronic states, 3 runs (90 to 102 atoms): 59 to 513 s each on 16 vCPUs (AMD EPYC, Intel Xeon).", "r²SCAN+rVV10 single point on a slab in our DFT code, with a search for lower electronic states, 2 runs (90 to 102 atoms): 132 to 265 s each on 16 vCPUs (AMD EPYC, Intel Xeon).", "optB88-vdW single point on a slab in our DFT code, with a search for lower electronic states, 2 runs (90 to 102 atoms): 38 to 154 s each on 16 vCPUs (AMD EPYC, Intel Xeon).", "RPBE single point on a slab in our DFT code, with a search for lower electronic states, 2 runs (90 to 102 atoms): 38 to 71 s each on 16 vCPUs (AMD EPYC).", "searches for saddles and their ends with a learned potential, and not DFT (102 atoms): 21 s on one shared H100.", "rev-vdW-DF2 force constants of an adsorbate by finite differences in our DFT code, 2 runs (102 atoms): 664 to 980 s each on 16 vCPUs (Intel Xeon)."]}